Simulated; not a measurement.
{"formula": "Ba4InIr3O12", "space_group": "C2/m", "property": "Mössbauer parameters", "of": {"nucleus": "193Ir"}, "method": {"name": "r²SCAN", "program": "dft", "known_error": "These runs use the DFT code's usual PAW data, as the ground state did."}, "notes": ["The hyperfine field rests on the calculated magnetic order, leaves out its orbital and dipolar parts, which can be as large, and isn't given as a value. It has hardly been tested at this nucleus, and may be several times off.", "Spin–orbit coupling is left out, which can move the gradients at and beside In and Ir. In our tests it moved some heavy elements' by next to nothing, and Bi's in Bi₂Se₃ by over half.", "The gradients are those of the magnetic state, whose order, uneven filling of the orbitals or slight distortion can give a site a gradient or an asymmetry that the structure's symmetry forbids.", "The gradient at Ir depends on how its open d shell is filled, which spin–orbit coupling, left out here, can change. In our tests on four salts of Fe with nearly degenerate d orbitals, the splittings were mostly 1.6 to 3 times too large.", "The remaining notes are on the crystal's structure and ground state.", "Without a U, r²SCAN can turn an insulating oxide or halide with moments into a metal.", "The magnetic orders were compared without spin–orbit coupling, which is strong on Ir, and can change which is lowest.", "r²SCAN can give a metal moments that are too large, or that the real one lacks, and can choose the wrong order."], "values": {"sites": {"Ir1": {"isomer_shift_mm_per_s": -0.77, "quadrupole_splitting_mm_per_s": 4.53, "Vzz_1e21_V_per_m2": 29.3, "asymmetry": 0.15, "Vzz_axis": "at 49° to its shortest bond (to O)", "contact_hyperfine_field_T": null}, "Ir2": {"isomer_shift_mm_per_s": -0.6, "quadrupole_splitting_mm_per_s": 3.04, "Vzz_1e21_V_per_m2": 19.3, "asymmetry": 0.34, "Vzz_axis": "at 46° to its shortest bond (to O)", "contact_hyperfine_field_T": null}}, "mean_isomer_shift_mm_per_s": -0.66}, "structure": {"cell": {"a": 10.159, "b": 5.792, "c": 10.41, "beta": 111.26}, "sites": [["Ba", "4i", 0.1295, 0, 0.3806], ["Ba", "4i", 0.2833, 0, 0.8658], ["In", "2a", 0, 0, 0], ["Ir", "2d", 0, 0.5, 0.5], ["Ir", "4i", 0.4223, 0, 0.2395], ["O", "4i", 0.2251, 0, 0.1041], ["O", "4i", 0.3765, 0, 0.6153], ["O", "8j", 0.0212, 0.2584, 0.8623], ["O", "8j", 0.1231, 0.2695, 0.6369]], "relaxed_in": "r²SCAN", "starting_structure": "a guess, made by putting other elements into another crystal's structure, and relaxing or resizing it with learned potentials"}, "ground_state": {"method": "r²SCAN", "program": "dft", "energy_above_hull_meV_per_atom": 0, "magnetic_order": "antiferromagnetic"}, "notes_on_the_results": {"notes": ["The parameters are for atoms at rest. Velocities are for the γ ray of 73 keV. The splitting has the sign of eQVzz, for the ground level's tabulated quadrupole moment Q of +751 mb (Stone, IAEA, INDC(NDS)-0833, 2021). A site's number counts its element's sites in the structure's order.", "At Ir1 the calculation gives a contact hyperfine field of zero.", "At Ir2 the calculation gives a contact hyperfine field of size 31.9 T.", "By Löwdin's projections in the DFT code, Ir1's d orbitals hold 7.09 electrons, and dxy + dx²−y² − (dxz + dyz)/2 − dz² is +0.47, with z along the axis of Vzz; Ir2's d orbitals hold 6.93 electrons, and dxy + dx²−y² − (dxz + dyz)/2 − dz² is +0.29, with z along the axis of Vzz. These counts move charge from anions to cations, so they compare only between sites with like neighbours, and to about 0.03 electron. A positive imbalance makes Vzz more positive, but uneven p orbitals, which aren't counted, often outweigh it.", "The isomer shift is against Ir metal, from the density at the nucleus by a straight line that is fitted to the measured shifts of 7 sites. So few sites make the known error itself unsure, and five of them are complex ions, which we calculated in salts of our own choice.", "The remaining notes are on the crystal's structure and ground state.", "The ground state's Fermi level lies about 0.4 eV below a gap of about 0.3 eV, with 4 holes between them for every 40 atoms.", "We don't give the band gap with spin–orbit coupling, which is in doubt."]}, "run_times": {"this_property": ["r²SCAN single point with electric field gradients (40 atoms, 192 k-points, spin-polarised): 1.9 min on 16 vCPUs (Intel Xeon).", "r²SCAN single point with electric field gradients on a coarser k-mesh as a check (40 atoms, 98 k-points, spin-polarised): 99 s on 16 vCPUs (Intel Xeon).", "r²SCAN single point (40 atoms, 200 k-points, spin-polarised): 2.6 min on 16 vCPUs (AMD EPYC).", "Together these used 99 vCPU-minutes."]}}